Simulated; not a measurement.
{"material": "amorphous Hf₈₃Al₁₇ oxide", "family": "amorphous high-κ oxides", "design": {"base": "Hf", "second": "Al", "second_percent": 17, "third": null, "third_percent": 0, "fourth": null, "fourth_percent": 0, "nitrogen": 0}, "nominal_atomic_percent": {"Al": 5.83, "Hf": 28.47, "O": 65.69}, "method": "One cell of this glass, which learned potentials quenched from the melt and DFT then relaxed. One cell's values scatter about the glass's. Springs kept the hot anions from pairing. So fast a quench leaves more disorder than a real glass has, and the composition may really crystallise or unmix. VASP then calculated the cells in r²SCAN+rVV10 at one k-point, without spin. A learned potential proposes how the ions follow a strain or a field, and directions in which it slides are pinned. That can leave one cell's modulus a fifth too high. The moduli are Voigt's averages, an upper bound. Neighbours are counted within 1.32 times the cation's usual distance to its three nearest anions, and their means are over the cations. The mean bond length averages each kind of bond's median. The formation energy is from the elements' crystals and molecules, with no correction. The electrons' responses are plain r²SCAN's. The spectrum is of independent electrons on a finer mesh, with the empty bands raised by HSE06's shift. Tauc's line is fitted where α is 30,000 to 200,000 per cm, and no gap is given where it ends well below the cells' lowest transitions. The index is at 633 nm, from ε∞ in a finite field, with that spectrum's dispersion.", "check_against_measurements": {"summary": "Against measurements on dense films and bulk glasses of oxides and oxynitrides, this method's mean error, and its root-mean-square error in a change, were: density 1% low and 5% (45 cases); Young's modulus 18% low and 21% (29 cases); index 1% high and 3% (34 cases); dielectric constant κ 3% low and 37% (76 cases); Tauc gap 13% low and 23% (31 cases, and 1 with no value). Over amorphous materials of all sorts, they were 1% high and 2% for 50 bond lengths, and 1% high and 13% for 53 coordination numbers. No formation energy or thermal conductivity was compared.", "properties": {"density": {"bar": "met", "least_change_taken_as_resolved": "12%"}, "Young's modulus": {"bar": "missed, with an error in a change of 21% (23% among films), against a bar of 11% and 64% for predicting no change", "least_change_taken_as_resolved": "26%"}, "refractive index": {"bar": "missed, with an error in a change of 4.1% among films, against a bar of 3.5% and 19% for predicting no change", "least_change_taken_as_resolved": "7%"}, "dielectric constant κ": {"bar": "missed, with an error in a change of 37% (45% among films), against a bar of 15% and 90% for predicting no change", "least_change_taken_as_resolved": "57%"}, "Tauc gap": {"bar": "missed, with an error in a change of 23%, against a bar of 9% and 39% for predicting no change", "least_change_taken_as_resolved": "26%"}, "mean bond length": {"bar": "missed, with an error in a change of 2.7% among films, against a bar of 2% and 22% for predicting no change", "least_change_taken_as_resolved": "4%"}, "mean coordination number": {"bar": "missed, with an error in a change of 13% (15% among films), against a bar of 10% and 69% for predicting no change", "least_change_taken_as_resolved": "17%"}}}, "atoms_in_the_cell": {"Al": 6, "Hf": 29, "O": 67}, "density_g_per_cm3": 8.851, "youngs_modulus_gpa": 185.146, "mean_coordination": 6.371, "mean_bond_length_angstrom": 2.088, "formation_energy_ev_per_atom": -3.663, "static_dielectric_constant": 16.496, "refractive_index": 2.051, "tauc_gap_ev": 5.457, "bulk_modulus_gpa": 160.017, "shear_modulus_gpa": 70.82, "electronic_dielectric_constant": 4.092, "hse06_gap_between_levels_at_gamma_ev": 5.323, "failures": [], "structure_from_the_learned_potential": {"cubic_cell_side_angstrom": 10.647, "positions_angstrom": {"Al": [[10.236, 5.306, 10.573], [4.414, 4.179, 8.792], [0.494, 7.012, 2.341], [2.297, 2.142, 4.565], [4.847, 2.484, 6.702], [5.329, 4.905, 0.677]], "Hf": [[0.041, 0.628, 6.725], [6.033, 2.48, 3.24], [3.246, 4.31, 2.605], [10.076, 5.643, 7.421], [5.592, 0.806, 9.19], [1.834, 6.467, 5.078], [7.089, 4.439, 5.903], [0.597, 2.611, 1.476], [2.952, 9.532, 4.578], [2.302, 6.178, 10.112], [8.415, 9.072, 8.621], [3.447, 7.612, 2.094], [8.87, 2.837, 9.012], [4.631, 8.316, 9.111], [10.329, 3.984, 4.598], [7.969, 7.815, 1.409], [1.536, 8.637, 7.534], [7.625, 1.13, 5.913], [8.188, 4.695, 1.998], [0.342, 9.697, 0.633], [8.29, 0.977, 0.937], [3.464, 1.04, 1.981], [7.254, 5.843, 9.259], [6.018, 6.623, 3.617], [8.223, 7.748, 5.723], [2.54, 0.647, 9.46], [9.04, 9.922, 3.58], [1.778, 3.333, 7.356], [5.771, 9.755, 3.216]], "O": [[0.303, 6.264, 9.298], [6.566, 6.394, 5.558], [9.031, 5.506, 5.627], [1.345, 7.947, 0.863], [1.711, 10.24, 6.216], [7.597, 2.647, 1.873], [9.252, 10.03, 10.298], [2.728, 4.77, 8.318], [1.836, 7.921, 3.487], [6.756, 4.494, 3.665], [0.715, 2.326, 5.659], [0.832, 4.187, 0.283], [3.789, 4.899, 10.451], [9.79, 3.673, 2.643], [1.425, 3.323, 3.473], [5.994, 8.052, 1.945], [7.687, 9.877, 1.855], [4.173, 0.786, 0.017], [1.239, 1.581, 8.246], [0.951, 4.789, 6.107], [3.896, 2.458, 3.578], [5.093, 3.545, 1.757], [2.593, 2.773, 1.333], [4.655, 5.875, 2.215], [8.565, 7.124, 7.738], [9.48, 0.453, 5.163], [3.242, 5.279, 4.391], [6.379, 9.598, 9.307], [9.901, 8.561, 2.135], [5.496, 0.839, 2.155], [7.699, 9.496, 6.741], [3.187, 2.503, 6.082], [7.217, 8.644, 4.175], [3.879, 10.134, 8.434], [0.539, 7.145, 6.702], [10.234, 9.504, 7.702], [8.7, 4.502, 10.353], [6.869, 5.844, 0.769], [3.64, 9.652, 2.33], [7.302, 1.629, 9.88], [6.074, 2.599, 5.315], [2.129, 0.608, 3.674], [3.928, 7.582, 0.139], [6.041, 1.226, 7.287], [7.252, 0.622, 3.98], [1.595, 0.662, 0.746], [9.734, 8.491, 4.768], [8.039, 4.495, 7.848], [9.799, 2.074, 10.645], [2.158, 5.924, 1.717], [4.666, 10.439, 4.768], [8.136, 7.583, 10.082], [8.924, 1.379, 7.607], [10.504, 3.777, 8.198], [0.331, 5.889, 3.807], [4.494, 7.965, 3.923], [7.974, 6.508, 2.995], [2.816, 8.029, 5.992], [9.749, 6.17, 1.355], [5.351, 4.152, 7.146], [2.823, 7.464, 8.595], [5.754, 6.86, 8.505], [4.042, 2.36, 8.542], [5.973, 4.303, 9.703], [9.983, 0.594, 2.135], [1.422, 9.651, 9.459], [8.559, 3.005, 5.387]]}}, "structure_relaxed_by_dft": {"cubic_cell_side_angstrom": 10.634, "positions_angstrom": {"Al": [[10.204, 5.308, 10.563], [4.414, 4.186, 8.783], [0.502, 7.005, 2.348], [2.296, 2.134, 4.557], [4.839, 2.471, 6.698], [5.332, 4.888, 0.678]], "Hf": [[0.033, 0.627, 6.717], [6.032, 2.469, 3.246], [3.254, 4.307, 2.609], [10.067, 5.635, 7.408], [5.572, 0.792, 9.179], [1.845, 6.461, 5.084], [7.08, 4.436, 5.896], [0.598, 2.617, 1.47], [2.958, 9.519, 4.583], [2.27, 6.157, 10.122], [8.392, 9.06, 8.602], [3.455, 7.615, 2.082], [8.843, 2.837, 8.997], [4.601, 8.292, 9.077], [10.321, 3.974, 4.593], [7.972, 7.807, 1.415], [1.521, 8.631, 7.528], [7.606, 1.108, 5.913], [8.173, 4.689, 2.002], [0.339, 9.688, 0.625], [8.277, 0.981, 0.935], [3.471, 1.043, 1.974], [7.238, 5.835, 9.248], [5.992, 6.604, 3.615], [8.232, 7.725, 5.693], [2.525, 0.657, 9.458], [9.037, 9.917, 3.578], [1.776, 3.323, 7.348], [5.778, 9.748, 3.207]], "O": [[0.27, 6.267, 9.285], [6.561, 6.388, 5.551], [9.022, 5.505, 5.612], [1.345, 7.925, 0.856], [1.701, 10.227, 6.206], [7.589, 2.653, 1.868], [9.235, 10.01, 10.282], [2.715, 4.763, 8.316], [1.849, 7.915, 3.493], [6.744, 4.484, 3.664], [0.716, 2.321, 5.644], [0.838, 4.213, 0.272], [3.802, 4.921, 10.434], [9.782, 3.668, 2.639], [1.436, 3.324, 3.466], [5.997, 8.038, 1.957], [7.682, 9.867, 1.848], [4.164, 0.791, 0.019], [1.226, 1.571, 8.232], [0.958, 4.783, 6.1], [3.896, 2.448, 3.572], [5.083, 3.536, 1.762], [2.59, 2.78, 1.324], [4.651, 5.87, 2.2], [8.553, 7.126, 7.719], [9.467, 0.462, 5.152], [3.272, 5.277, 4.397], [6.354, 9.568, 9.279], [9.899, 8.546, 2.138], [5.506, 0.843, 2.137], [7.687, 9.498, 6.719], [3.185, 2.494, 6.069], [7.245, 8.661, 4.167], [3.855, 10.124, 8.432], [0.541, 7.134, 6.683], [10.213, 9.487, 7.691], [8.683, 4.494, 10.34], [6.865, 5.834, 0.776], [3.65, 9.648, 2.327], [7.294, 1.6, 9.863], [6.071, 2.59, 5.321], [2.128, 0.602, 3.671], [3.94, 7.591, 0.139], [6.019, 1.212, 7.283], [7.249, 0.633, 3.964], [1.592, 0.669, 0.748], [9.753, 8.493, 4.764], [8.032, 4.498, 7.836], [9.788, 2.085, 10.628], [2.16, 5.918, 1.727], [4.676, 10.441, 4.765], [8.115, 7.568, 10.07], [8.899, 1.375, 7.593], [10.487, 3.763, 8.175], [0.344, 5.884, 3.804], [4.494, 7.97, 3.92], [7.955, 6.508, 3.01], [2.829, 8.019, 6.001], [9.725, 6.167, 1.362], [5.352, 4.136, 7.147], [2.785, 7.451, 8.605], [5.718, 6.817, 8.494], [4.018, 2.357, 8.531], [5.98, 4.272, 9.702], [9.978, 0.596, 2.114], [1.402, 9.644, 9.453], [8.555, 3.009, 5.377]]}}, "run_times": ["melt and quench on the learned potential PET-MAD-S 1.6, 4 runs (99 to 102 atoms): 5,685 to 7,754 s each on 4 vCPUs (AMD EPYC).", "r²SCAN+rVV10 relaxation in VASP, 6 runs (99 to 102 atoms): 296 to 862 s each on 16 vCPUs (AMD EPYC, Intel Xeon).", "r²SCAN response to a field in VASP, 4 runs (99 to 102 atoms): 905 to 1,608 s each on 16 vCPUs (AMD EPYC, Intel Xeon).", "r²SCAN+rVV10 force constants in VASP, 4 runs (99 to 102 atoms): 499 to 977 s each on 16 vCPUs (AMD EPYC).", "r²SCAN+rVV10 elastic constants in VASP, 6 runs (99 to 102 atoms): 749 to 1,964 s each on 16 vCPUs (AMD EPYC, Intel Xeon).", "HSE06 levels in VASP, 4 runs (99 to 102 atoms): 165 to 291 s each on 16 vCPUs (AMD EPYC, Intel Xeon).", "r²SCAN optical spectrum in VASP, 4 runs (99 to 102 atoms): 588 to 995 s each on 16 vCPUs (AMD EPYC, Intel Xeon).", "melt and quench on the learned potential PET-MAD-S 1.6 (with VASP's single points, to correct its pressure), 2 runs (102 atoms): 5,303 to 6,461 s each on 4 vCPUs (Intel Xeon)."]}